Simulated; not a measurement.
{"title": "C₂H₅* + H* → C₂H₆(g), at an adatom and the nearest rest atom (N–C₂H₅ and In–H) on otherwise H-covered InN(0001)-2×2 with N adatoms", "sort": "recombinative desorption", "process": "epitaxy on InN from the vapour, or its doping, pretreatment or contamination", "equation": "C₂H₅* + H* → C₂H₆(g)", "surface": "H-covered InN(0001)-2×2 with N adatoms: the face that ends in In, with one adatom over a hollow and one rest atom in each 2×2 unit. Each dangling bond bears H, except at the reacting site. The site is an adatom and the nearest rest atom (N and In), of which the first bears C₂H₅ and the second H. In the equation, * marks a group on the surface.", "series": [{"series": "recombinative desorption, as the crystal changes (reaction: C₂H₅* + H* → C₂H₆(g); face: (0001)-2×2 with N adatoms; cover of the other sites: H; site: an adatom and the nearest rest atom)", "what_changes": "the crystal", "here": "InN, at an adatom and the nearest rest atom (N–C₂H₅ and In–H)"}, {"series": "recombinative desorption, as the reaction changes (crystal: InN; face: (0001)-2×2 with N adatoms; cover of the other sites: H; site: an adatom and the nearest rest atom)", "what_changes": "the reaction", "here": "C₂H₅* + H* → C₂H₆(g), at an adatom and the nearest rest atom (N–C₂H₅ and In–H)"}, {"series": "recombinative desorption, as the face changes (reaction: C₂H₅* + H* → C₂H₆(g); crystal: InN; cover of the other sites: H)", "what_changes": "the face", "here": "(0001)-2×2 with N adatoms, at an adatom and the nearest rest atom (N–C₂H₅ and In–H)"}], "method": {"slab": "The slab has 8 atomic layers, and was built at the bulk's r²SCAN+rVV10 lattice constants. Its lowest two layers are held, as is the underside's ending of H on three dangling bonds in four and BF₃ on the fourth. The top's reconstruction and cover were chosen, and weren't tested against others. For this record DFT relaxed all but the 45 held atoms of the slab's 132 (In₄₈B₃C₂H₁₉N₅₁F₉), in a periodic cell of 12.25 by 12.25 Å at 120° (1.30 nm²) that is 30 Å high.", "dft": "Plane-wave PAW DFT in our DFT code, with a cutoff of 570 eV (around which the plane waves fade out), a 2×2 mesh of k-points shifted from Γ by 0.5 and 0.5 of a step, Gaussian smearing of 0.02 eV and a dipole correction. Each gas is one molecule in a box, at the same cutoff. Structures were converged on r²SCAN+rVV10's own forces, to 0.03 eV/Å unless a doubt says otherwise, by our optimiser, in which a learned potential only chooses the next point. Each energy is then a single point with a search for lower electronic states, magnetic ones included. The values in HSE06-D3(BJ), rev-vdW-DF2 and RPBE are such single points on r²SCAN+rVV10's structures, and not those methods' own minima or saddles. RPBE has no dispersion term, so can put a state that dispersion binds, as it does a large adsorbed molecule, far too high.", "search": "Paths were searched with the potential PET-MAD (PET-MAD-S 1.6, learned from r²SCAN without spin), with D3(BJ) added. From 1 choice of reacting atoms it relaxed 97 poses with the bonds half made, tried to climb from 3 of them to saddles, and drove the bonds from 26 other starts, and found 1 path. One of the lowest paths was then tried in DFT. Each saddle has a negative curvature in DFT, and was followed down on both sides. A lower path, or another reaction altogether, may exist.", "zero_point_terms": "They are harmonic, from the vibrations of 16 atoms at and around the reacting bonds, with all the others held. Each is for r²SCAN+rVV10's own states, and needn't suit a method whose value is between others.", "warnings": "The optimiser's points go through the program's interface for dynamics, which can warn of a trajectory's energy whenever the search jumps to an unrelated structure. A real change of electronic state at a given structure shows against its single point, and is then listed as a doubt."}, "known_errors": ["This sort of step missed our check against measurements. Against 6 measured barriers to the desorption of H₂ from Si, Ge and diamond, and of HCl and HBr from Ge, with zero-point terms added and the lowest of our mechanisms for each, r²SCAN+rVV10 was off by 0.33 eV on average (15% of their mean size), and too high in 4. On the same structures the error was 0.34 eV (15%) in HSE06-D3(BJ), 0.43 eV (19%) in rev-vdW-DF2, 0.49 eV (21%) in RPBE. Of 8 differences over 0.3 eV between those cases, r²SCAN+rVV10 had the right sign in 8, and was off by 0.63 eV (39%) on average. Most of the references rest on desorption peaks with an assumed prefactor, and are uncertain by about 15%. The largest misses, on diamond, are each for one mechanism. ", "In 94 random steps of this kind, a second search with two to four times the tries found a path more than 0.1 eV lower, or one with no barrier, in 6, where barriers averaged 1.0 eV. Six slower ones hadn't ended, and neither search can find a mechanism that wasn't among its routes.", "On our structures, mostly of non-metals, VASP's single points repeated 133 of r²SCAN+rVV10's barriers to 0.008 eV on average (1% of their mean size), and 159 reaction energies to 0.012 eV (1%). A finer k-mesh moved such values by under 0.01 eV on average (under 1%), and by 0.17 eV at most.", "Energies are electronic ones, extrapolated to no smearing, with no zero-point, thermal or entropy terms and no spin–orbit coupling. They hold for this slab and coverage, and the slab's size wasn't varied for this case."], "doubts": ["Some of these results are doubtful; see the notes after them."], "reacting_bonds": {"site_and_mechanism": "the two groups join and leave", "bonds_to_form": ["C126–H125"], "bonds_to_break": ["N119–C126", "In3–H125"]}, "outcome": "One saddle was found on the path.", "values": [{"quantity": "barrier", "definition": "The energy of the saddle less that of the surface before the step.", "eV": {"r²SCAN+rVV10": 3.83, "HSE06-D3(BJ)": 4.19, "rev-vdW-DF2": 3.62, "RPBE": 3.62}, "agreement": "The slab's 3 methods with dispersion span 0.57 eV, or 15% of r²SCAN+rVV10's value.", "zero_point_term_to_add_eV": {"r²SCAN+rVV10": -0.11}}, {"quantity": "reverse barrier", "definition": "The energy of the saddle less that of the path's end.", "eV": {"r²SCAN+rVV10": 2.4, "HSE06-D3(BJ)": 2.6, "rev-vdW-DF2": 2.29, "RPBE": 2.51}, "agreement": "The slab's 3 methods with dispersion span 0.31 eV, or 13% of r²SCAN+rVV10's value.", "zero_point_term_to_add_eV": {"r²SCAN+rVV10": -0.18}}, {"quantity": "reaction energy", "definition": "The energy of the products apart less that of the surface before the step. It's negative where the step releases energy. The surface after is the lowest of 2 relaxed forms.", "eV": {"r²SCAN+rVV10": 1.8, "HSE06-D3(BJ)": 2.01, "rev-vdW-DF2": 1.6, "RPBE": 1.0}, "agreement": "The slab's 3 methods with dispersion agree on the sign, and span 0.41 eV, or 23% of r²SCAN+rVV10's value. RPBE, without dispersion, has the same sign as r²SCAN+rVV10.", "zero_point_term_to_add_eV": {"r²SCAN+rVV10": 0.05}}, {"quantity": "reaction energy before anything leaves", "definition": "The energy of the path's end less that of the surface before the step.", "eV": {"r²SCAN+rVV10": 1.43, "HSE06-D3(BJ)": 1.59, "rev-vdW-DF2": 1.32, "RPBE": 1.11}, "agreement": "The slab's 3 methods with dispersion agree on the sign, and span 0.27 eV, or 19% of r²SCAN+rVV10's value. RPBE, without dispersion, has the same sign as r²SCAN+rVV10.", "zero_point_term_to_add_eV": {"r²SCAN+rVV10": 0.07}}, {"quantity": "desorption energy of what leaves", "definition": "The energy of the products apart less that of the path's end. It includes the surface's relaxation afterwards, and no barrier to it was searched for.", "eV": {"r²SCAN+rVV10": 0.38, "HSE06-D3(BJ)": 0.43, "rev-vdW-DF2": 0.27, "RPBE": -0.11}, "agreement": "The slab's 3 methods with dispersion agree on the sign, and span 0.16 eV, or 42% of r²SCAN+rVV10's value. RPBE, without dispersion, has the opposite sign to r²SCAN+rVV10.", "zero_point_term_to_add_eV": {"r²SCAN+rVV10": -0.03}}], "rate_constants": {"about": "log₁₀ of rates in s⁻¹ over one saddle at one site, by harmonic transition-state theory. Each takes its method's energies, and r²SCAN+rVV10's quantum vibrations of the atoms that the zero-point terms cover, with those under 50 cm⁻¹ raised to that. The spread is that of the methods with dispersion. It isn't the whole error, since tunnelling, other paths, anharmonic motion and the other atoms' entropy are left out. None is given where a barrier is too low for the theory, or from a molecule that the method binds by under 3kT. They haven't been checked against measurements, and aren't rates of growth or etching.", "tables": [{"of": "From the surface before the step over the saddle.", "rates": [{"celsius": 400, "log10_per_second": {"r²SCAN+rVV10": -14.1, "HSE06-D3(BJ)": -16.8, "rev-vdW-DF2": -12.5, "RPBE": -12.5}, "spread_in_decades": 4.3}, {"celsius": 550, "log10_per_second": {"r²SCAN+rVV10": -8.9, "HSE06-D3(BJ)": -11.1, "rev-vdW-DF2": -7.6, "RPBE": -7.6}, "spread_in_decades": 3.5}, {"celsius": 700, "log10_per_second": {"r²SCAN+rVV10": -5.3, "HSE06-D3(BJ)": -7.2, "rev-vdW-DF2": -4.2, "RPBE": -4.2}, "spread_in_decades": 3.0}]}, {"of": "Backwards from the path's end over the saddle. The molecule can desorb instead, so this doesn't rank gases by how readily they react.", "rates": [{"celsius": 400, "log10_per_second": {"r²SCAN+rVV10": -4.6, "HSE06-D3(BJ)": -6.1, "rev-vdW-DF2": -3.8, "RPBE": null}, "spread_in_decades": 2.3}, {"celsius": 550, "log10_per_second": {"r²SCAN+rVV10": -1.5, "HSE06-D3(BJ)": -2.7, "rev-vdW-DF2": -0.9, "RPBE": null}, "spread_in_decades": 1.8}, {"celsius": 700, "log10_per_second": {"r²SCAN+rVV10": 0.6, "HSE06-D3(BJ)": -0.4, "rev-vdW-DF2": null, "RPBE": null}}]}]}, "states": {"about": "All of these are r²SCAN+rVV10's, unless a key names another method. An atom's number is its place in the cell, and a bonded neighbour is any atom within about 1.3 times the sum of the covalent radii, which at a saddle can be a mere contact. Energies count from the surface before the step, with any arriving gas far away. An imaginary wavenumber is from DFT's curvature along a direction that the optimiser's model gave, so its size is a lower limit. A slab's gap and edges are those of the whole thin slab at its k-points, surface states and underside included, so they aren't the material's own. Those points omit Γ, so they can overstate even the slab's gap, and serve only to compare states. Where a molecule has no bound empty level, its LUMO is a state of its box. The dipole is the whole cell's, and is positive where its positive end is on top.", "in_order": [{"state": "the surface before the step", "is": "a minimum", "energy_eV": 0.0, "lengths_Å": {"C126–H125": 4.14, "N119–C126": 1.46, "In3–H125": 1.76}, "bonded_neighbours_Å": {"In3": "H125 1.76, N17 2.15, N15 2.15, N13 2.15", "N119": "C126 1.46, In7 2.27, In10 2.29, In6 2.29", "H125": "In3 1.76", "C126": "H131 1.10, H132 1.10, N119 1.46, C127 1.52"}, "bader_charges_e": {"In3": 1.41, "N119": -1.27, "H125": -0.41, "C126": 0.41}, "gap_eV": {"r²SCAN+rVV10": 1.16, "HSE06-D3(BJ)": 1.77}, "band_edges_from_the_vacuum_eV": {"r²SCAN+rVV10": {"highest_filled": -5.18, "lowest_empty": -4.02}, "HSE06-D3(BJ)": {"highest_filled": -5.58, "lowest_empty": -3.81}}, "dipole_e_Å": 1.81}, {"state": "the path's start", "is": "a minimum", "energy_eV": 0.0, "lengths_Å": {"C126–H125": 4.17, "N119–C126": 1.46, "In3–H125": 1.76}}, {"state": "the saddle", "is": "a saddle", "energy_eV": 3.83, "lengths_Å": {"C126–H125": 1.85, "N119–C126": 2.43, "In3–H125": 1.9}, "angles_deg": {"N119–C126–H125": 127, "In3–H125–C126": 119}, "imaginary_wavenumber_per_cm": 874, "bonded_neighbours_Å": {"In3": "H125 1.90, N17 2.12, N15 2.13, N13 2.13", "N119": "In7 2.23, In6 2.23, In10 2.26", "H125": "In3 1.90", "C126": "H132 1.07, H131 1.07, C127 1.48"}, "bader_charges_e": {"In3": 1.43, "N119": -1.25, "H125": -0.32, "C126": 0.04}, "gap_eV": {"r²SCAN+rVV10": 0.61, "HSE06-D3(BJ)": 1.16}, "dipole_e_Å": 1.98}, {"state": "the path's end", "is": "a minimum", "energy_eV": 1.43, "lengths_Å": {"C126–H125": 1.1, "N119–C126": 3.83, "In3–H125": 2.77}, "bonded_neighbours_Å": {"In3": "N17 2.06, N15 2.08, N13 2.08", "N119": "In7 2.20, In6 2.20, In10 2.21", "H125": "C126 1.10", "C126": "H132 1.10, H125 1.10, H131 1.10, C127 1.52"}, "bader_charges_e": {"In3": 1.49, "N119": -1.28, "H125": -0.05, "C126": -0.01}, "gap_eV": {"r²SCAN+rVV10": 0.29, "HSE06-D3(BJ)": 0.73}, "dipole_e_Å": 1.75}, {"state": "the surface after the step", "is": "a minimum", "bonded_neighbours_Å": {"In3": "N17 2.06, N13 2.07, N15 2.07", "N119": "In7 2.19, In6 2.20, In10 2.21"}, "bader_charges_e": {"In3": 1.45, "N119": -1.26}, "gap_eV": {"r²SCAN+rVV10": 0.08, "HSE06-D3(BJ)": 0.66}, "band_edges_from_the_vacuum_eV": {"HSE06-D3(BJ)": {"highest_filled": -4.83, "lowest_empty": -4.17}}, "dipole_e_Å": 1.65}, {"state": "the leaving gas", "is": "a molecule of C₂H₆", "lengths_Å": {"C126–H125": 1.09}, "bonded_neighbours_Å": {"H125": "C126 1.09", "C126": "H131 1.09, H132 1.09, H125 1.09, C127 1.52"}, "bader_charges_e": {"H125": -0.02, "C126": 0.06}, "homo_lumo_gap_eV": {"r²SCAN+rVV10": 8.38, "HSE06-D3(BJ)": 8.79}}]}, "structures": {"about": "Positions in Å of the reacting groups and the atoms that hold them, with the vacuum along +z. The slab is periodic in its plane, so two bonded atoms may be printed a cell apart. The minima and saddles are r²SCAN+rVV10's.", "the path's start": "In3 1.02 1.77 17.30; In6 4.00 3.69 17.32; In7 1.18 5.31 17.28; In10 4.00 6.93 17.32; N13 2.02 0.05 16.47; N15 -0.96 1.77 16.47; N17 2.02 3.49 16.47; N119 3.03 5.31 18.60; H125 1.03 1.78 19.06; C126 2.99 5.33 20.06; C127 4.37 5.34 20.69; H128 4.94 4.46 20.39; H129 4.93 6.22 20.35; H130 4.32 5.37 21.78; H131 2.43 6.21 20.41; H132 2.44 4.45 20.43", "the saddle": "In3 1.00 1.75 17.22; In6 4.00 3.72 17.26; In7 1.23 5.33 17.26; In10 3.99 6.90 17.43; N13 2.02 0.02 16.48; N15 -0.99 1.76 16.48; N17 2.00 3.45 16.43; N119 3.01 5.22 18.58; H125 1.09 1.94 19.10; C126 1.93 3.43 19.82; C127 1.93 3.43 21.30; H128 2.76 2.87 21.71; H129 2.01 4.47 21.65; H130 0.99 3.04 21.69; H131 1.12 3.92 19.31; H132 2.74 3.01 19.27", "the path's end": "In3 1.02 1.77 16.79; In6 4.01 3.73 17.40; In7 1.23 5.33 17.40; In10 3.98 6.88 17.40; N13 2.04 -0.01 16.45; N15 -1.03 1.76 16.45; N17 2.04 3.53 16.45; N119 3.05 5.29 18.63; H125 1.76 1.29 19.42; C126 1.24 2.15 19.86; C127 1.17 1.99 21.38; H128 2.17 1.93 21.81; H129 0.66 2.84 21.83; H130 0.62 1.09 21.66; H131 0.23 2.20 19.44; H132 1.78 3.06 19.59"}, "notes_on_the_results": {"doubts": ["The single point of the surface after the step has a force of 0.10 eV/Å, where the run that made its structure had 0.01."]}, "run_times": ["relaxations with the learned potential PET-MAD and D3(BJ) (132 atoms): 78 s on 8 vCPUs (AMD EPYC).", "search for the step's paths with the learned potential PET-MAD and D3(BJ) (132 atoms): 6,602 s on 16 vCPUs (AMD EPYC).", "r²SCAN+rVV10 relaxation in our DFT code, with the learned potential PET-MAD choosing the steps, 3 runs (124 to 132 atoms): 118 to 229 s each on 16 vCPUs (AMD EPYC, Intel Xeon).", "r²SCAN+rVV10 single point in our DFT code, with a search for lower electronic states, 7 runs (124 to 132 atoms): 218 to 1,174 s each on 16 vCPUs (AMD EPYC, AMD EPYC 9755, Intel Xeon, Intel Xeon 6975P-C).", "r²SCAN+rVV10 search for saddles and their ends in our DFT code, with the learned potential PET-MAD choosing the steps (132 atoms): 2,650 s on 16 vCPUs (AMD EPYC).", "r²SCAN+rVV10 relaxation of a molecule in our DFT code, with the learned potential PET-MAD choosing the steps (8 atoms): 24 s on 8 vCPUs (AMD EPYC).", "r²SCAN+rVV10 single point of a molecule in our DFT code, with a search for lower electronic states (8 atoms): 43 s on 8 vCPUs (Intel Xeon).", "rev-vdW-DF2 single point of a molecule in our DFT code, with a search for lower electronic states (8 atoms): 28 s on 8 vCPUs (Intel Xeon).", "RPBE single point of a molecule in our DFT code, with a search for lower electronic states (8 atoms): 24 s on 8 vCPUs (Intel Xeon).", "HSE06-D3(BJ) single point of a molecule in our DFT code, with a search for lower electronic states (8 atoms): 32 s on 8 vCPUs (Intel Xeon).", "rev-vdW-DF2 single point in our DFT code, with a search for lower electronic states (132 atoms): 643 s on 16 vCPUs (Intel Xeon).", "RPBE single point in our DFT code, with a search for lower electronic states (132 atoms): 166 s on 16 vCPUs (AMD EPYC).", "HSE06-D3(BJ) single point in our DFT code, with a search for lower electronic states (132 atoms): 35 s on one H100.", "rev-vdW-DF2 single points on 3 structures in our DFT code, with a search for lower electronic states (132 atoms): 1,233 s on 16 vCPUs (Intel Xeon).", "RPBE single points on 3 structures in our DFT code, with a search for lower electronic states (132 atoms): 1,069 s on 16 vCPUs (Intel Xeon).", "HSE06-D3(BJ) single points on 3 structures in our DFT code, with a search for lower electronic states (132 atoms): 116 s on one H100.", "r²SCAN+rVV10 force constants by finite differences in our DFT code, 4 runs (124 to 132 atoms): 1,924 to 6,960 s each on 16 vCPUs (Intel Xeon).", "r²SCAN+rVV10 force constants by finite differences in our DFT code (8 atoms): 462 s on 8 vCPUs (Intel Xeon)."]}